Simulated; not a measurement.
{"formula": "NiRuAs", "space_group": "F-43m", "property": "optical response and colour of a metal", "method": {"name": "r²SCAN", "program": "dft", "known_error": "In our tests on 21 metals, its reflectance near 633 nm missed the measured one by 4 percentage points in the median, but by 19 to 28 in copper, TiN and AuAl₂, and in an earlier test by 38 in VN."}, "notes": ["The spectrum is that of independent particles, without local fields or spin–orbit coupling. The free electrons' damping isn't calculated, but taken as 0.1 eV. The transitions between bands are smeared by 0.1 eV, and their lifetimes, which would smooth peaks and dips, are left out.", "A reflectance is a flat surface's at normal incidence, and the colour is that of its mirror reflection in daylight. They and ε are means over polarisations. The film is free-standing and has that mean ε, and the sunlight is AM1.5G. The sphere is far smaller than the wavelength, and a value for a range is a mean over photon energy. The dip is the lowest clear local minimum from 390 to 750 nm, and its place is only rough.", "The lowest plasmon is taken as the first energy at which ε₁ rises through zero with an ε₂ under 2, or under 5 if that zero is sharp. The strongest peak of energy loss can lie far higher. Over 8 eV ε₁ often grazes zero, so the plasmon can be many eV wide, and another zero could have counted. Its energy hasn't been tested against measurement."], "values": {"unscreened_plasma_energy_of_free_electrons_eV": 5.68, "lowest_plasmon_eV": 21.16, "interband_onset_eV": null, "reflectance_percent": {"450 nm": 43, "550 nm": 51, "633 nm": 57, "650 nm": 57}, "permittivity_at_633_nm": {"ε1": -4.3, "ε2": 17}, "dip_in_reflectance": {"wavelength_nm": 390, "reflectance_percent": 39}, "interband_ε2": {"0.5 eV": 19, "0.75 eV": 26, "1 eV": 39, "1.25 eV": 27, "1.5 eV": 21, "2 eV": 16, "3 eV": 10, "5 eV": 8.1}, "plasmonic_quality_−ε1/ε2_at_633_nm": 0.25, "colour_CIELAB": {"L*": 77, "a*": 1, "b*": 9, "C*": 9}, "sunlight_absorbed_by_an_opaque_piece_percent": 41, "daylight_through_a_10_nm_film_percent": 31, "absorption_of_a_small_sphere_in_water_um2_per_um3": {"400 to 700 nm": 19, "700 to 1350 nm": 5.6}, "mean_interband_ε2_from_800_to_2500_nm": 28}, "structure": {"cell": {"a": 5.552}, "sites": [["Ni", "4a", 0, 0, 0], ["Ru", "4b", 0.5, 0.5, 0.5], ["As", "4c", 0.25, 0.25, 0.25]], "relaxed_in": "r²SCAN", "starting_structure": "a calculated one from the Open Quantum Materials Database"}, "ground_state": {"method": "r²SCAN", "program": "dft", "energy_above_hull_meV_per_atom": 59, "magnetic_order": "none"}, "notes_on_the_results": {"notes": ["The mean ε₁ first rises through zero at 2.66 eV, but with an ε₂ of 11 that is too damped to count as a plasmon. The lowest zero that is sharp, or has little loss, is the plasmon at 21.16 eV.", "Up to 8 eV, the mean ε₂ of the transitions between bands has local peaks of 40 at 1.0 eV and 13 at 3.4 eV. It is already over 1 at 0.3 eV, the lowest energy that is looked at, so no onset is given. A clear window, in which it stays under 1 just above the plasmon, is looked for only where the plasmon lies under 5 eV.", "The absorption of a small sphere of it in water has no strong, clear peak between 0.5 and 5 eV, but rises to 66 μm² per μm³ by 5 eV. The sphere's plasmon needs ε₁ near −3.5 and a small ε₂."]}, "run_times": {"this_property": ["r²SCAN single point with independent-particle optics (3 atoms, 11×11×11 k-mesh, 49 bands, k·p interpolation between the k-points): 22 s on 4 vCPUs (Intel Xeon)."]}}